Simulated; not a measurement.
{"formula": "LiVSeS", "space_group": "P-3m1", "property": "band gap", "method": {"name": "HSE06, without phonons or spin–orbit coupling", "program": "dft", "known_error": "In our tests on 44 magnetic insulators of 3d metals, HSE06 missed the measured gap, mostly an edge of absorption, by 0.7 eV on average, and was usually too wide."}, "notes": ["Whether the gap is direct is judged in the zone of the magnetic cell, which is 4 times as large as the crystal's primitive cell and folds its bands.", "HSE06 can open a false gap in a magnetic chalcogenide, pnictide or intermetallic compound of V, Cr, Fe, Co or Ni that is really a metal, or make a real gap far too wide: in one of our tests three times the measured one.", "The remaining notes are on the crystal's structure and ground state.", "r²SCAN can choose the wrong magnetic order, or give one to a crystal that really has none."], "caution": "The crystal's structure or ground state is in some doubt; see the notes after the results.", "values": {"band_gap_eV": 1.39, "gap_type": "indirect", "least_direct_gap_eV": 1.56}, "structure": {"cell": {"a": 3.41, "c": 13.004}, "sites": [["Li", "1a", 0, 0, 0], ["Li", "1b", 0, 0, 0.5], ["V", "2c", 0, 0, 0.2383], ["Se", "2d", "1/3", "2/3", 0.3613], ["S", "2d", "1/3", "2/3", 0.1283]], "relaxed_in": "r²SCAN", "starting_structure": "a calculated one from the Open Quantum Materials Database"}, "ground_state": {"method": "r²SCAN", "program": "dft", "energy_above_hull_meV_per_atom": 57, "band_gap_eV": 0.41, "magnetic_order": "antiferromagnetic"}, "notes_on_the_results": {"notes": ["The remaining notes are on the crystal's structure and ground state.", "A non-collinear magnetic order, of which none was calculated, is likely to be lower.", "In its magnetic order, a distortion shifts atoms by up to 0.01 Å, which is averaged out in the structure that is given."]}, "run_times": {"this_property": ["HSE06 single point with band energies (32 atoms, 12 k-points, bands at 6 k-points, spin-polarised): 3.5 min on 16 vCPUs (Intel Xeon)."]}}